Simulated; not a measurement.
{"formula": "Rb2KAl3F12", "space_group": "R-3m", "property": "lattice thermal conductivity", "of": {"temperature_K": 300}, "method": {"name": "harmonic phonons by finite displacements in r²SCAN", "program": "Our DFT code for the forces and phonopy 4.13 for the interpolation, with our own scripts for the force constants and sums", "known_error": "In our tests of r²SCAN, 11 of 136 crystals with a measured structure had an imaginary mode, and in 7 crystals whose lowest mode was at 20i to 73i cm⁻¹, VASP's lay within 9 cm⁻¹ of it."}, "notes": ["Wavevectors q are in the reciprocal axes of the conventional cell.", "The remaining notes are on the crystal's structure and ground state.", "The gap of a halide in r²SCAN is typically 25 to 35% too narrow, by our tests."], "structure": {"cell": {"a": 7.041, "c": 17.931}, "sites": [["Rb", "6c", 0, 0, 0.3811], ["K", "3a", 0, 0, 0], ["Al", "9d", 0.5, 0, 0.5], ["F", "18h", 0.1252, 0.8748, 0.1553], ["F", "18h", 0.1471, 0.8529, 0.7367]], "relaxed_in": "r²SCAN", "starting_structure": "a calculated one from the Alexandria database"}, "values": {"conductivity_W_per_m_K": null}, "ground_state": {"method": "r²SCAN", "program": "our DFT code", "energy_above_hull_meV_per_atom": 5, "magnetic_order": "none"}, "notes_on_the_results": {"notes": ["No conductivity was calculated, since the Boltzmann equation needs every phonon to be real.", "There are imaginary modes at 2 of the 4 wavevectors that were calculated. The lowest calculated mode is 28i cm⁻¹ at q = (0, 0, 3/2). It has 49% of its kinetic energy on Rb and 47% on F, and moves the atoms mostly perpendicular to c. So the crystal would distort at 0 K, unless zero-point motion prevents it. Heat can make such a structure stable, which harmonic phonons can't show."]}, "run_times": {"this_property": ["Our DFT code, r²SCAN single point, 17 runs (18 atoms, 4×4×4 k-mesh): 13 to 35 s each on 4 vCPUs (Intel Xeon), summing to 7.2 min.", "Our DFT code, r²SCAN single point, 40 runs (36 atoms, 32 k-points): 7 to 43 s each on 16 vCPUs, summing to 13 min.", "Our DFT code, r²SCAN DFPT permittivity and Born charges with their ground state (18 atoms, 50 k-points, further k-points of its own for the field's response): 14 s on 16 vCPUs (Intel Xeon).", "phonopy, phonon spectrum and thermal properties from given force constants (18 atoms): 6 s on 4 vCPUs (AMD EPYC).", "phonopy, phonon density of states from given force constants (18 atoms): 4 s on 4 vCPUs (AMD EPYC).", "Together these used 4.0 vCPU-hours."]}}